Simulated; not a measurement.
{"formula": "InAs", "crystal": "InAs", "space_group": "F-43m", "property": "how much a point defect lowers the lattice thermal conductivity", "of": {"defect": "Pb on In's site", "site": "4a (0, 0, 0)", "charge": 1, "unpaired_electrons": 0, "guest's_distance_from_that_site_in_r²SCAN_Å": 0.0, "masses_amu": {"Pb": 207.2, "In": 114.8}, "1e20_per_cm3_as_percent_of_the_atoms": 0.29}, "series": ["Defects on In's site in InAs, at a charge of +1, as scatterers of heat", "Pb on In's site in InAs, at each charge, as a scatterer of heat", "Pb on In's site in different crystals, at a charge of +1, as a scatterer of heat"], "method": {"programs": "VASP 6.6.1 for the forces, phono3py 4.13 for three-phonon scattering and the Boltzmann equation, FourPhonon 1.3 for four-phonon scattering, and our own scripts for the sum over the three lowest branches, isotope scattering (by Tamura's formula), relaxations, force constants and T-matrix", "steps": ["The defect's spin and starting structure were taken from a separate search of ours in VASP, among several structures. By that search's energies in r²SCAN+rVV10, set against HSE06's band edges, this is its stable charge for Fermi levels from 0 to 0.42 eV above the valence-band top, in a gap of 0.43 eV.", "It was relaxed in r²SCAN in supercells of 64 and 216 sites, and from r²SCAN's structure in HSE06 and in PBEsol in 64, each at that method's own lattice constants, in a uniform background charge. Since one k-point can distort a defect in the small supercell, r²SCAN relaxed it there with 4 symmetric ones, and the force that one alone then leaves was taken out of the other two methods' relaxations. Its distances and stretching constants are given for the large supercell in r²SCAN, and for the small one in the other two.", "In each of those, force constants were calculated for the guest and its first neighbours, and for any far-moved or spin-bearing atoms and their neighbours, by moves of ±0.02 Å, with symmetry used for equivalent atoms. In r²SCAN's small supercell that was done for the nearest 17 atoms, out to about the second neighbours, and every method takes the outer ones' part from there. HSE06 and PBEsol take the change from the small supercell to the large one from r²SCAN. Further out, to about 12 Å, the change in the force constants comes from the defect's strain and the pure crystal's third-order constants.", "Each phonon's rate of scattering is the T-matrix's, which holds to all orders for one defect in an endless crystal (after Mingo and others, 2010). It's averaged over the defect's orientations, multiplied by the concentration, and added to the phonon's other rates. A rate that is given for a frequency is a weighted mean over the phonons within about 12% of it, each scaled to it as the fourth power (or within about 20% and as the square, for the pure crystal's). So near a sharp resonance it can be far from the rate at that very frequency. Mass and bonds interfere, so their separate parts don't add up to the whole. A resonance here is a frequency at which one scattering channel's phase shift rises through an odd multiple of π/2, where that channel scatters as strongly as it can. It may be sharp or very broad, and is counted only if the shift goes on by at least 0.1π before it falls back. The shifts are found with the crystal's spectrum smoothed over about 0.2% of its highest frequency, so a resonance that needs a sharper feature of that spectrum, such as a flat band's edge, isn't counted. In 200 tests on coarser grids of frequencies and wavevectors, 96% gave the same result within 3%. In the others the lowest resonance moved by up to 60%, or was found on only one grid.", "The pure crystal was relaxed in each method, at 0 K and with no thermal expansion. HSE06's was relaxed in r²SCAN with the hybrid's change in the forces and stress added, as found in a supercell of 64 atoms.", "Its harmonic force constants come from moving each atom by ±0.02 Å, in r²SCAN in a supercell of 216 atoms. HSE06's and PBEsol's are those, plus the method's own difference from r²SCAN in 64 atoms. Each supercell has one k-point, away from Γ, and a cutoff of 420 eV. The host's In has its d shell in the PAW core. The dipoles' long-range part has VASP's Born charges in PBEsol, and the electronic permittivity in HSE06 from our DFT code. It's multiplied by 1.01 in HSE06 and 0.86 in PBEsol, as fitted to their distant force constants.", "Its third- and fourth-order constants were fitted to the forces in small, randomly shaken supercells, in r²SCAN and in PBEsol. HSE06 has no fit of its own. It takes r²SCAN's, with the third order multiplied by 1.03, the ratio of the two methods' cubic forces in one shaken supercell.", "The conductivity is the lattice's alone, with three-phonon, four-phonon and natural isotope scattering, and is a mean over directions unless one is named. Relaxation times were summed over a mesh of 29,791 wavevectors, except in the three lowest branches, which our own script summed over 6,000 distinct ones that crowd towards Γ. There the three- and four-phonon rates are interpolated, with the three-phonon ones near Γ calculated on meshes two and four times as fine. For longer waves than were calculated, both are taken to fall as the square of the frequency. What the full solution of the Boltzmann equation adds to the relaxation times' result was taken from a mesh of 9,261 wavevectors, and the tunnelling between branches was added."], "known_error": "This method missed our pass mark against measurements at 300 K. For 11 impurities that give few free carriers, r²SCAN's added thermal resistivity is typically off by a factor of 1.6, either way, where the mark was 1.5. The worst three are off by 2.5 to 3, and the conductivity itself typically by 22%. Of 21 pairs of their samples that differ clearly, 15 are in the right order. A twelfth impurity gave no result. It's much worse for dopants that give free carriers. For five in Si, 3C-SiC and GaN, the measured added resistivity is typically four times r²SCAN's, and can be far more, probably because the carriers' own scattering is left out. So these values aren't those of a crystal with that many free carriers. The change in the force constants is cut off beyond the nearest atoms, in every method alike. Against r²SCAN's own forces for a frozen sound wave, on ten dopants, that put the bonds' part of the scattering off by about 10% in the middle of the acoustic band, and by a typical factor of 1.5 (2.7 at worst) at the lowest frequencies tested, either way. Against published calculations of 12 defects, r²SCAN's added resistivity is within 40% for nine. For three shallow dopants it's about two to four times smaller than theirs, which we haven't explained."}, "results": {"r²SCAN": {"mean_conductivity_at_300_K_without_free_carriers_W_per_m_K": {"pure": 25.3, "1e17 per cm³": 25.3, "1e18 per cm³": 25.1, "1e19 per cm³": 23.8, "1e20 per cm³": 17.9, "1e21 per cm³": 9.49}, "defects_per_cm3_that_lower_it_by": {"a tenth": 1.9e+19, "half": 4e+20}, "with_1e20_defects_per_cm3": {"fall_at_300_K_percent": 29, "added_thermal_resistivity_at_300_K_m_K_per_kW": 16, "conductivity_at_300_K_with_part_of_the_scattering_W_per_m_K": {"the change of mass alone": 18.0, "the change of the bonds alone": 23.7}, "other_conductivities_W_per_m_K": {"at 200 K": {"pure": 42.9, "with_defects": 26.3}, "at 400 K": {"pure": 17.5, "with_defects": 13.5}, "at 600 K": {"pure": 10.3, "with_defects": 8.74}, "with boundaries that limit free paths to 20 nm, at 300 K": {"pure": 3.37, "with_defects": 2.92}, "with boundaries that limit free paths to 100 nm, at 300 K": {"pure": 7.73, "with_defects": 5.99}, "with boundaries that limit free paths to 1000 nm, at 300 K": {"pure": 16.4, "with_defects": 11.4}}, "below_which_half_of_the_heat_is_carried_by_relaxation_times_at_300_K": {"frequency_THz": {"pure": 1.1}, "free_path_nm": {"pure": 420}}, "mean_scattering_rates_of_phonons_at_300_K_per_ns": {"0.5 THz": {"by_the_defects": 0.049, "by_their_mass_alone": 0.047, "by_their_bonds_alone": 0.0049, "in_the_pure_crystal": 2.8}, "1 THz": {"by_the_defects": 2.0, "by_their_mass_alone": 2.4, "by_their_bonds_alone": 0.16, "in_the_pure_crystal": 5.0}, "1.5 THz": {"by_the_defects": 34, "by_their_mass_alone": 25, "by_their_bonds_alone": 9.4, "in_the_pure_crystal": 29}, "2 THz": {"by_the_defects": 14, "by_their_mass_alone": 11, "by_their_bonds_alone": 4.8, "in_the_pure_crystal": 100}}}, "lowest_resonance": "none up to 2.8 THz, below which over 90% of the pure crystal's heat is carried", "the_guest's_neighbours": [{"to": "4 As", "distance_Å": 2.72, "stretching_constant_eV_per_Å2": 5.0}], "In's_neighbours_in_the_pure_crystal": [{"to": "4 As", "distance_Å": 2.65, "stretching_constant_eV_per_Å2": 5.2}], "principal_stiffnesses_against_moving_that_atom_alone_eV_per_Å2": {"Pb": [8.5, 8.5, 8.5], "In in the pure crystal": [8.2, 8.2, 8.2]}}, "HSE06": {"mean_conductivity_at_300_K_without_free_carriers_W_per_m_K": {"pure": 28.4, "1e17 per cm³": 28.4, "1e18 per cm³": 28.2, "1e19 per cm³": 26.7, "1e20 per cm³": 20.0, "1e21 per cm³": 10.4}, "defects_per_cm3_that_lower_it_by": {"a tenth": 1.8e+19, "half": 3.8e+20}, "with_1e20_defects_per_cm3": {"fall_at_300_K_percent": 30, "added_thermal_resistivity_at_300_K_m_K_per_kW": 15, "conductivity_at_300_K_with_part_of_the_scattering_W_per_m_K": {"the change of mass alone": 19.9, "the change of the bonds alone": 26.8}, "other_conductivities_W_per_m_K": {"at 200 K": {"pure": 47.7, "with_defects": 29.3}, "at 400 K": {"pure": 19.9, "with_defects": 15.2}, "at 600 K": {"pure": 11.9, "with_defects": 9.91}, "with boundaries that limit free paths to 20 nm, at 300 K": {"pure": 3.5, "with_defects": 3.02}, "with boundaries that limit free paths to 100 nm, at 300 K": {"pure": 8.21, "with_defects": 6.34}, "with boundaries that limit free paths to 1000 nm, at 300 K": {"pure": 18.0, "with_defects": 12.4}}, "below_which_half_of_the_heat_is_carried_by_relaxation_times_at_300_K": {"frequency_THz": {"pure": 1.1}, "free_path_nm": {"pure": 470}}, "mean_scattering_rates_of_phonons_at_300_K_per_ns": {"0.5 THz": {"by_the_defects": 0.042, "by_their_mass_alone": 0.041, "by_their_bonds_alone": 0.0038, "in_the_pure_crystal": 2.5}, "1 THz": {"by_the_defects": 1.5, "by_their_mass_alone": 1.7, "by_their_bonds_alone": 0.11, "in_the_pure_crystal": 4.1}, "1.5 THz": {"by_the_defects": 33, "by_their_mass_alone": 31, "by_their_bonds_alone": 4.3, "in_the_pure_crystal": 23}, "2 THz": {"by_the_defects": 17, "by_their_mass_alone": 12, "by_their_bonds_alone": 6.0, "in_the_pure_crystal": 88}}}, "lowest_resonance": "none up to 2.9 THz, below which over 90% of the pure crystal's heat is carried", "the_guest's_neighbours": [{"to": "4 As", "distance_Å": 2.71, "stretching_constant_eV_per_Å2": 5.3}], "In's_neighbours_in_the_pure_crystal": [{"to": "4 As", "distance_Å": 2.65, "stretching_constant_eV_per_Å2": 5.3}], "principal_stiffnesses_against_moving_that_atom_alone_eV_per_Å2": {"Pb": [9.0, 9.0, 9.0], "In in the pure crystal": [8.4, 8.4, 8.4]}}, "PBEsol": {"mean_conductivity_at_300_K_without_free_carriers_W_per_m_K": {"pure": 21.6, "1e17 per cm³": 21.5, "1e18 per cm³": 21.4, "1e19 per cm³": 20.5, "1e20 per cm³": 15.8, "1e21 per cm³": 8.64}, "defects_per_cm3_that_lower_it_by": {"a tenth": 2.3e+19, "half": 4.8e+20}, "with_1e20_defects_per_cm3": {"fall_at_300_K_percent": 26, "added_thermal_resistivity_at_300_K_m_K_per_kW": 17, "conductivity_at_300_K_with_part_of_the_scattering_W_per_m_K": {"the change of mass alone": 15.9, "the change of the bonds alone": 20.1}, "other_conductivities_W_per_m_K": {"at 200 K": {"pure": 37.1, "with_defects": 23.7}, "at 400 K": {"pure": 14.6, "with_defects": 11.6}, "at 600 K": {"pure": 8.51, "with_defects": 7.4}, "with boundaries that limit free paths to 20 nm, at 300 K": {"pure": 3.21, "with_defects": 2.78}, "with boundaries that limit free paths to 100 nm, at 300 K": {"pure": 7.06, "with_defects": 5.55}, "with boundaries that limit free paths to 1000 nm, at 300 K": {"pure": 14.2, "with_defects": 10.2}}, "below_which_half_of_the_heat_is_carried_by_relaxation_times_at_300_K": {"frequency_THz": {"pure": 1.0}, "free_path_nm": {"pure": 360}}, "mean_scattering_rates_of_phonons_at_300_K_per_ns": {"0.5 THz": {"by_the_defects": 0.058, "by_their_mass_alone": 0.059, "by_their_bonds_alone": 0.0054, "in_the_pure_crystal": 3.2}, "1 THz": {"by_the_defects": 2.9, "by_their_mass_alone": 4.2, "by_their_bonds_alone": 0.33, "in_the_pure_crystal": 7.5}, "1.5 THz": {"by_the_defects": 29, "by_their_mass_alone": 16, "by_their_bonds_alone": 15, "in_the_pure_crystal": 40}, "2 THz": {"by_the_defects": 14, "by_their_mass_alone": 11, "by_their_bonds_alone": 6.0, "in_the_pure_crystal": 110}}}, "lowest_resonance": "none up to 2.6 THz, below which over 90% of the pure crystal's heat is carried", "the_guest's_neighbours": [{"to": "4 As", "distance_Å": 2.72, "stretching_constant_eV_per_Å2": 5.0}], "In's_neighbours_in_the_pure_crystal": [{"to": "4 As", "distance_Å": 2.65, "stretching_constant_eV_per_Å2": 5.2}], "principal_stiffnesses_against_moving_that_atom_alone_eV_per_Å2": {"Pb": [8.3, 8.3, 8.3], "In in the pure crystal": [7.9, 7.9, 7.9]}}}, "agreement": "At 300 K, 1e20 of these defects per cm³ lower the mean conductivity by 29% in r²SCAN, 30% in HSE06 and 26% in PBEsol. So the methods agree closely on the added resistivity, whose largest value is 1.13 times the smallest. Beside that of the In that it replaces, the guest's mean stiffness is 5% higher in r²SCAN, 8% higher in HSE06 and 5% higher in PBEsol. In every method the change of mass alone scatters more than that of the bonds. None of them has a resonance in the range that was searched.", "structure": {"host": {"cell_in_Å": {"r²SCAN": {"a": 6.131}, "HSE06": {"a": 6.109}, "PBEsol": {"a": 6.123}}, "sites_in_r²SCAN": [["In", "4a", 0.0, 0.0, 0.0], ["As", "4c", 0.25, 0.25, 0.25]], "starting_structure": "a measured one from the Crystallography Open Database"}, "the_guest's_place_in_r²SCAN_as_fractions_of_the_cell": [0.0, 0.0, 0.0], "nearby_atoms_in_r²SCAN_in_Å_from_the_guest_with_x_along_a_and_y_in_the_plane_of_a_and_b": [["Pb", 0.0, 0.0, 0.0], ["As", 1.58, 1.58, 1.57], ["As", -1.57, 1.58, -1.58], ["As", 1.58, -1.57, -1.58], ["As", -1.57, -1.57, 1.57], ["In", -3.09, -3.09, -0.03], ["In", -3.09, -0.03, -3.09], ["In", 3.09, -0.03, 3.09], ["In", 0.03, -3.09, 3.09], ["In", 3.09, -3.09, 0.03], ["In", -0.03, -3.09, -3.09], ["In", -3.09, 3.09, 0.03], ["In", -3.09, 0.03, 3.09], ["In", -0.03, 3.09, 3.09], ["In", 3.09, 3.1, -0.04], ["In", 0.03, 3.09, -3.09], ["In", 3.09, 0.03, -3.1]]}, "notes": {"on all the methods": ["These values are for this defect alone, spread at random, with no clusters or precipitates. The higher concentrations may be far more than the crystal can dissolve.", "A charged defect comes with free carriers or with other defects that balance its charge, and their own scattering is left out, as is any heat that carriers conduct. For a shallow dopant, the free carriers can scatter more than the dopant does.", "The charge's pull on the ions is included only within the supercell. In 16 tests in r²SCAN, carrying it on to 11 Å by Coulomb's law typically raised the added resistivity by about 10% (from −4 to +21%), so it's probably a little low here, unless other charges screen that pull. The rates at the lowest frequencies typically rose by half, and at most nearly threefold, while some others fell. In 56 more tests it moved the lowest resonance by over 10% in about a tenth, and at most by a factor of two.", "Spin–orbit coupling is left out.", "In r²SCAN, the added resistivity at 1e20 per cm³ changes by 1.7% without the finest mesh of wavevectors, by relaxation times, and by 8.7% if the second neighbours' own force constants come from the strain alone.", "The pure crystal's band gap closes, or nearly so, at Γ in r²SCAN and PBEsol. The supercells' k-points avoid Γ, and have a gap.", "The pure crystal's own force constants and scattering rates were calculated once beforehand, in 125 core-hours, which the runs below leave out.", "VASP prints its BRMIX warning once in a charged cell's first, rough run, since that starts from neutral atoms' density. That one is harmless."]}, "run_times": ["r²SCAN relaxation in VASP, 2 runs (64 to 216 atoms): 455 to 1,284 s each on 32 vCPUs (AMD EPYC, Intel Xeon).", "r²SCAN relaxation in VASP (64 atoms): 73 s on 16 vCPUs (AMD EPYC).", "r²SCAN force constants in VASP (64 atoms): 868 s on 16 vCPUs (AMD EPYC).", "the change in the force constants, and the supercell's stability, 4 runs: 1 to 2 s each on 4 vCPUs (AMD EPYC, Intel Xeon).", "r²SCAN force constants in VASP, 2 runs (216 atoms): 2,388 to 2,510 s each on 32 vCPUs (AMD EPYC).", "the T-matrix, and the Boltzmann equation in phono3py, 3 runs: 283 to 438 s each on 16 vCPUs (Intel Xeon).", "the scattering's phase shifts, for any resonances, 3 runs: 82 to 95 s each on 16 vCPUs (AMD EPYC).", "HSE06 relaxation in VASP (64 atoms): 333 s on 16 vCPUs (AMD EPYC).", "HSE06 force constants in VASP (64 atoms): 2,119 s on 16 vCPUs (AMD EPYC).", "PBEsol relaxation in VASP, 3 runs (64 atoms): 30 to 309 s each on 16 vCPUs (AMD EPYC, Intel Xeon).", "PBEsol force constants in VASP (64 atoms): 205 s on 16 vCPUs (Intel Xeon)."]}